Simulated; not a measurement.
{"step": "SiH2N(C(CH3)(NCH3))(CH3)* → SiHN(C(CH3)(NCH3))(CH3)* + H*", "face": "Ru(10-15)", "about": "Part of a network of reactions for the thermal atomic layer deposition of Ru on itself. The slab was cut from the crystal at rev-vdW-DF2's lattice (a = 2.711, c = 4.276 Å), and is 7.2 Å thick, with its lowest 50% of atoms held. It has narrow (0001) terraces, between steps of both close-packed sorts. In rev-vdW-DF2's tests of this slab with Cl, CO and an adatom, a finer k-mesh than the energies' moved an energy of adsorption by up to 0.01 eV (0.6%), a wider cell (where the site was the same) by 0.01 eV (0.6%), and more held layers by 0.13 eV (7.0%), where the percentages are of those energies' mean size.", "method": "Plane-wave PAW DFT in our DFT code. rev-vdW-DF2 made the structures and vibrations, from starts that learned potentials proposed, and r²SCAN+rVV10, optB88-vdW and RPBE are single points on those structures. optB88-vdW is close kin to rev-vdW-DF2, so their agreement shows little, and RPBE has no dispersion, so it binds large fragments too weakly. A star marks what is adsorbed. Each fragment is alone in its cell on a clean face, where a film that grows is crowded and rough. Energies are electronic, with no zero-point energy unless they say so. The slab is Ru80, with its lowest 40 atoms held, in a cell of 1.35 nm² by 25 Å, with a dipole correction. Its k-mesh is 2×2 shifted for structures and 3×3 for energies, which are extrapolated from a Gaussian smearing of 0.2 eV. Each energy had a search for lower electronic states. rev-vdW-DF2's also tested for a magnet, and the other methods have spin only where it found one. Wavenumbers are with the slab held still, so by the reduced mass the stretch of a bond to one of its atoms is too low, by up to about half where that atom is much the lighter. Reactants and products are each at their lowest found, and apart, from runs that aren't among those timed here. Atoms count as bonded within 1.22 times the sum of their covalent radii plus 0.1 Å, and hollows of different stacking aren't told apart.", "search": "The learned potential PET-MAD began 18 scans and 40 guesses with the bonds half made, and refined the lowest, which it also tried at 24 other places. Another learned potential climbed from 32 copies of the lowest tops. DFT tried 2 of the lowest paths, and a lower one may exist. Moves between sites and conformers are taken to be faster than the step. One calculator jumped between all these structures, which is the likely cause of any warning on its trajectory's energy.", "known_errors": ["Against 15 barriers of small molecules on Ru, Rh, Ir and NiAl, derived from measurements (three are those of functionals that match molecular beams, one of them RPBE), the mean absolute error was 0.41 eV (46% of the mean size) in rev-vdW-DF2, 0.50 (55%) in r²SCAN+rVV10, 0.35 (39%) in optB88-vdW and 0.16 (18%) in RPBE. On average rev-vdW-DF2 put the 7 from the gas 0.56 eV (77%) too low, the 5 splittings on the surface 0.29 eV (31%) too low and the 3 recombinations 0.28 eV (22%) too high. In rev-vdW-DF2, 29 differences between them of over 0.2 eV (0.87 on average) were 58% off, and 86% had the right sign. So rev-vdW-DF2 missed our pass mark (0.2 eV and 25%, with differences under 50% off and 85% right in sign). RPBE met it. Trends between faces are barely tested. No measured case had a halogen, a precursor or a large ligand, or was on Mo or a silicide.", "A random 162 steps were searched again on PET-MAD alone, about three times as hard and from another seed. In rev-vdW-DF2 its top was over 0.1 eV lower (about 14% of a typical barrier) in 24, and that much higher in 11. Only 10 of the lower ones were converged saddles that lead to the products, and those were at most 0.5 eV lower.", "As a test of the program alone, VASP made r²SCAN+rVV10 single points on the same structures for 1099 steps of smaller fragments without spin. Its barriers differed from our DFT code's by a mean 0.004 eV (0.6% of their mean size), and by at most 0.03."], "outcome": "The top is a saddle that was converged on DFT's forces, with a negative curvature along its mode. DFT relaxations from its two sides gave the structures before and after it. Those could stop at 0.05 eV/Å, so either may be a shelf and no true minimum.", "top_above_the_reactants_eV": {"rev-vdW-DF2": 0.17, "r²SCAN+rVV10": 0.13, "optB88-vdW": 0.1, "RPBE": -0.01, "range": "0.18 eV, 176% of their mean size (0.07 eV without RPBE)"}, "reaction_energy_eV": {"rev-vdW-DF2": -0.61, "r²SCAN+rVV10": -0.62, "optB88-vdW": -0.58, "RPBE": -0.57, "range": "0.05 eV, 8% of their mean size (0.04 eV without RPBE)", "signs": "agree"}, "rates": {"about": "By transition-state theory, at kT/h over the highest in free energy of the top and the two sides, with no tunnelling, diffusion or count of equivalent paths. Where two fragments meet, a constant is per site, and is to be multiplied by both coverages. The adsorbate's atoms vibrate harmonically on a rigid slab, with imaginary modes and those under 50 cm⁻¹ raised to that, which understates the entropy of what is loosely bound.", "°C": [200, 300, 400], "forward": {"rev-vdW-DF2_zero_point_change_to_the_top_eV": -0.06, "rev-vdW-DF2_prefactor_over_the_top_at_300_°C_per_s": "2.9e+13", "log10_rate_constant_per_s": {"rev-vdW-DF2": [12.3, 12.5, 12.7], "r²SCAN+rVV10": [12.6, 12.8, 13.0], "optB88-vdW": [12.9, 13.1, 13.1], "RPBE": [13.0, 13.1, 13.1], "range": [0.7, 0.6, 0.4], "range_without_RPBE": [0.6, 0.6, 0.4]}}, "backward": {"rev-vdW-DF2_zero_point_change_to_the_top_eV": -0.05, "rev-vdW-DF2_prefactor_over_the_top_at_300_°C_per_s": "2.8e+13", "log10_rate_constant_per_s": {"rev-vdW-DF2": [5.6, 7.0, 8.0], "r²SCAN+rVV10": [5.8, 7.2, 8.2], "optB88-vdW": [6.5, 7.8, 8.6], "RPBE": [6.7, 7.9, 8.7], "range": [1.1, 0.9, 0.7], "range_without_RPBE": [0.9, 0.8, 0.6]}}}, "in_rev-vdW-DF2": {"apart": {"SiH2N(C(CH3)(NCH3))(CH3)*": "N to 2 Ru; C to 1 Ru; N to 1 Ru; Si to 5 Ru; H to 1 Ru (×2)", "SiHN(C(CH3)(NCH3))(CH3)*": "N to 2 Ru; C to 1 Ru; N to 1 Ru; Si to 5 Ru; H to 1 Ru", "H*": "H to 2 Ru"}, "along_the_path": {"before": {"eV_against_the_top_on_the_structures_mesh": -0.01, "parting_Si16–H18_Å": 1.79, "bonded": "N to 1 Ru (×2); Si to 5 Ru; H to 1 Ru (×2)"}, "top": {"eV_against_the_top_on_the_structures_mesh": 0.0, "parting_Si16–H18_Å": 2.04, "bonded": "N to 1 Ru (×2); Si to 5 Ru; H to 1 Ru (×2)"}, "after": {"eV_against_the_top_on_the_structures_mesh": -0.46, "parting_Si16–H18_Å": 3.4, "bonded": "N to 1 Ru (×2); Si to 5 Ru; H to 1 Ru; H to 2 Ru"}}, "at_the_top": {"bonds_to_the_slab_Å": {"N5–Ru(s)": [2.13], "N11–Ru(s)": [2.17], "Si16–Ru(s)": [2.38, 2.48, 2.51, 2.54, 2.58], "H17–Ru(s)": [1.81], "H18–Ru(s)": [1.69]}, "own_bonds_Å": {"C1–N5": 1.47, "N5–C6": 1.3, "C6–C7": 1.5, "C6–N11": 1.43, "N11–C12": 1.49, "N11–Si16": 1.95, "Si16–H17": 1.73}, "bader_charge_e": 0.04, "bader_charges_e": {"C1": 0.3, "N5": -1.1, "C6": 0.94, "C7": 0.01, "N11": -1.26, "C12": 0.28, "Si16": 1.33}, "work_function_eV": {"clean": 4.87, "with_it": 3.93}, "d_band_centre_of_the_bonded_atoms_when_clean_eV": -1.43, "largest_move_of_a_slab_atom_Å": 0.18, "wavenumbers_cm-1": "404i 72 87 112 123 145 179 199 214 224 240 269 294 299 343 363 391 474 526 545 568 619 774 792 935 974 1000 1038 1057 1087 1102 1120 1219 1334 1343 1362 1385 1388 1405 1418 1422 1430 1438 1524 1626 2869 2912 2920 2931 2972 2977 2988 3025 3044", "structure_Å": "C1 0.00 0.00 2.16; H2 -0.04 -0.05 3.26; H3 0.53 0.92 1.87; H4 -1.02 0.07 1.74; N5 0.71 -1.16 1.61; C6 0.30 -2.34 2.01; C7 -0.88 -2.52 2.90; H8 -1.76 -2.02 2.47; H9 -1.12 -3.59 3.01; H10 -0.72 -2.09 3.90; N11 1.04 -3.51 1.66; C12 1.77 -3.98 2.87; H13 2.35 -4.87 2.60; H14 2.47 -3.19 3.21; H15 1.07 -4.23 3.68; Si16 0.35 -4.83 0.41; H17 -1.22 -5.20 1.03; H18 1.46 -6.31 1.26; Ru(s) 1.93 -0.69 -0.07; Ru(s) 2.32 -3.31 -0.09; Ru(s) 0.00 -3.51 -1.55; Ru(s) 0.30 -6.33 -1.56; Ru(s) -2.01 -5.17 -0.60; Ru(s) 2.48 -6.07 -0.06"}}, "run_times": ["a search for a fragment's poses with the learned potential PET-MAD (98 atoms): 1,216 s on 16 vCPUs (AMD EPYC).", "a search for a step's saddles with the learned potential PET-MAD (98 atoms): 587 s on 16 vCPUs (AMD EPYC).", "rev-vdW-DF2 search for a saddle and its ends in our DFT code, with the learned potential PET-MAD choosing the steps (98 atoms): 2,978 s on 16 vCPUs (Intel Xeon).", "rev-vdW-DF2 relaxation of a slab in our DFT code (80 atoms): 45 s on 16 vCPUs (AMD EPYC).", "rev-vdW-DF2 single point on a slab in our DFT code, with a search for lower electronic states, 3 runs (80 to 98 atoms): 31 to 896 s each on 16 vCPUs (AMD EPYC).", "r²SCAN+rVV10 single point on a slab in our DFT code, with a search for lower electronic states, 2 runs (80 to 98 atoms): 170 to 459 s each on 16 vCPUs (AMD EPYC, Intel Xeon).", "optB88-vdW single point on a slab in our DFT code, with a search for lower electronic states, 2 runs (80 to 98 atoms): 45 to 106 s each on 16 vCPUs (AMD EPYC).", "RPBE single point on a slab in our DFT code, with a search for lower electronic states, 2 runs (80 to 98 atoms): 39 to 133 s each on 16 vCPUs (AMD EPYC, Intel Xeon).", "searches for saddles and their ends with a learned potential, and not DFT (98 atoms): 44 s on one shared H100.", "rev-vdW-DF2 force constants of an adsorbate by finite differences in our DFT code, 3 runs (98 atoms): 738 to 823 s each on 16 vCPUs (AMD EPYC)."]}